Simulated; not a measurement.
{"step": "2 NH2* → NH3* + NH*", "face": "Rh(211)", "about": "Part of a network of reactions for the thermal atomic layer deposition of Rh on itself. The slab was cut from the crystal at rev-vdW-DF2's lattice (a = 3.811 Å), and is 8.4 Å thick, with its lowest 50% of atoms held. It has (111) terraces three atoms wide, between (100) steps. In rev-vdW-DF2's tests of this slab with Cl, CO and an adatom, a finer k-mesh than the energies' moved an energy of adsorption by up to 0.02 eV (1.3%), a wider cell (where the site was the same) by 0.006 eV (0.4%), and more held layers by 0.03 eV (1.7%), where the percentages are of those energies' mean size. The clean slab has no moment in rev-vdW-DF2, but r²SCAN+rVV10 has a magnetic state that is 2 meV an atom lower, which isn't used.", "method": "Plane-wave PAW DFT in our DFT code. rev-vdW-DF2 made the structures and vibrations, from starts that learned potentials proposed, and r²SCAN+rVV10, optB88-vdW and RPBE are single points on those structures. optB88-vdW is close kin to rev-vdW-DF2, so their agreement shows little, and RPBE has no dispersion, so it binds large fragments too weakly. A star marks what is adsorbed. Each fragment is alone in its cell on a clean face, where a film that grows is crowded and rough. Energies are electronic, with no zero-point energy unless they say so. The slab is Rh72, with its lowest 36 atoms held, in a cell of 1.07 nm² by 25 Å, with a dipole correction. Its k-mesh is 2×2 shifted for structures and 3×3 for energies, which are extrapolated from a Gaussian smearing of 0.2 eV. Each energy had a search for lower electronic states. rev-vdW-DF2's also tested for a magnet, and the other methods have spin only where it found one. Wavenumbers are with the slab held still, so by the reduced mass the stretch of a bond to one of its atoms is too low, by up to about half where that atom is much the lighter. Reactants and products are each at their lowest found, and apart, from runs that aren't among those timed here. Atoms count as bonded within 1.22 times the sum of their covalent radii plus 0.1 Å, and hollows of different stacking aren't told apart.", "search": "The learned potential PET-MAD began 18 scans and 40 guesses with the bonds half made, and refined the lowest, which it also tried at 24 other places. Another learned potential climbed from 32 copies of the lowest tops. DFT tried 2 of the lowest paths, and a lower one may exist. Moves between sites and conformers are taken to be faster than the step. One calculator jumped between all these structures, which is the likely cause of any warning on its trajectory's energy.", "known_errors": ["Against 15 barriers of small molecules on Ru, Rh, Ir and NiAl, derived from measurements (three are those of functionals that match molecular beams, one of them RPBE), the mean absolute error was 0.41 eV (46% of the mean size) in rev-vdW-DF2, 0.50 (55%) in r²SCAN+rVV10, 0.35 (39%) in optB88-vdW and 0.16 (18%) in RPBE. On average rev-vdW-DF2 put the 7 from the gas 0.56 eV (77%) too low, the 5 splittings on the surface 0.29 eV (31%) too low and the 3 recombinations 0.28 eV (22%) too high. In rev-vdW-DF2, 29 differences between them of over 0.2 eV (0.87 on average) were 58% off, and 86% had the right sign. So rev-vdW-DF2 missed our pass mark (0.2 eV and 25%, with differences under 50% off and 85% right in sign). RPBE met it. Trends between faces are barely tested. No measured case had a halogen, a precursor or a large ligand, or was on Mo or a silicide.", "A random 162 steps were searched again on PET-MAD alone, about three times as hard and from another seed. In rev-vdW-DF2 its top was over 0.1 eV lower (about 14% of a typical barrier) in 24, and that much higher in 11. Only 10 of the lower ones were converged saddles that lead to the products, and those were at most 0.5 eV lower.", "As a test of the program alone, VASP made r²SCAN+rVV10 single points on the same structures for 1099 steps of smaller fragments without spin. Its barriers differed from our DFT code's by a mean 0.004 eV (0.6% of their mean size), and by at most 0.03."], "outcome": "The top is a saddle that was converged on DFT's forces, with a negative curvature along its mode. DFT relaxations from its two sides gave the structures before and after it. Those could stop at 0.05 eV/Å, so either may be a shelf and no true minimum.", "top_above_the_reactants_eV": {"rev-vdW-DF2": 1.28, "r²SCAN+rVV10": 1.34, "optB88-vdW": 1.27, "RPBE": 1.36, "range": "0.09 eV, 7% of their mean size (0.07 eV without RPBE)"}, "reaction_energy_eV": {"rev-vdW-DF2": 0.54, "r²SCAN+rVV10": 0.57, "optB88-vdW": 0.56, "RPBE": 0.59, "range": "0.05 eV, 9% of their mean size (0.03 eV without RPBE)", "signs": "agree"}, "rates": {"about": "By transition-state theory, at kT/h over the highest in free energy of the top and the two sides, with no tunnelling, diffusion or count of equivalent paths. Where two fragments meet, a constant is per site, and is to be multiplied by both coverages. The adsorbate's atoms vibrate harmonically on a rigid slab, with imaginary modes and those under 50 cm⁻¹ raised to that, which understates the entropy of what is loosely bound.", "°C": [200, 300, 400], "forward": {"rev-vdW-DF2_zero_point_change_to_the_top_eV": -0.14, "rev-vdW-DF2_prefactor_over_the_top_at_300_°C_per_s": "3.0e+12", "log10_rate_constant_per_s": {"rev-vdW-DF2": [0.4, 2.5, 4.0], "r²SCAN+rVV10": [-0.3, 2.0, 3.6], "optB88-vdW": [0.4, 2.5, 4.0], "RPBE": [-0.5, 1.8, 3.4], "range": [0.9, 0.7, 0.6], "range_without_RPBE": [0.7, 0.5, 0.4]}}, "backward": {"rev-vdW-DF2_zero_point_change_to_the_top_eV": -0.14, "rev-vdW-DF2_prefactor_over_the_top_at_300_°C_per_s": "3.4e+11", "log10_rate_constant_per_s": {"rev-vdW-DF2": [5.1, 6.2, 7.0], "r²SCAN+rVV10": [4.8, 6.0, 6.8], "optB88-vdW": [5.4, 6.5, 7.2], "RPBE": [4.7, 5.9, 6.8], "range": [0.7, 0.6, 0.4], "range_without_RPBE": [0.6, 0.5, 0.4]}}}, "in_rev-vdW-DF2": {"apart": {"NH2*": "N to 2 Rh", "NH3*": "N to 1 Rh", "NH*": "N to 3 Rh"}, "along_the_path": {"before": {"eV_against_the_top_on_the_structures_mesh": -0.09, "parting_N1–H2_Å": 1.06, "forming_H2–N4_Å": 1.87, "bonded": "N to 2 Rh; N to 1 Rh"}, "top": {"eV_against_the_top_on_the_structures_mesh": 0.0, "parting_N1–H2_Å": 1.25, "forming_H2–N4_Å": 1.36, "bonded": "N to 2 Rh; N to 1 Rh"}, "after": {"eV_against_the_top_on_the_structures_mesh": -0.38, "parting_N1–H2_Å": 2.3, "forming_H2–N4_Å": 1.03, "bonded": "N to 2 Rh; N to 1 Rh"}}, "at_the_top": {"bonds_to_the_slab_Å": {"N1–Rh(s)": [2.01, 2.01], "N4–Rh(s)": [2.07]}, "own_bonds_Å": {"N1–H2": 1.25, "N1–H3": 1.03, "H2–N4": 1.36, "N4–H5": 1.03, "N4–H6": 1.03}, "bader_charge_e": -0.47, "bader_charges_e": {"N1": -0.98, "H2": 0.48, "H3": 0.35, "N4": -0.99, "H5": 0.34, "H6": 0.34}, "work_function_eV": {"clean": 5.15, "with_it": 4.6}, "d_band_centre_of_the_bonded_atoms_when_clean_eV": -1.68, "largest_move_of_a_slab_atom_Å": 0.13, "wavenumbers_cm-1": "1141i 126 182 343 356 426 493 611 717 773 789 870 1397 1448 1517 3286 3311 3405", "structure_Å": "N1 0.00 0.00 1.28; H2 0.79 0.97 1.28; H3 -0.24 -0.30 2.24; N4 1.65 2.02 1.28; H5 1.22 2.79 1.80; H6 2.49 1.75 1.79; Rh(s) -1.59 0.18 0.07; Rh(s) 0.50 -1.52 0.07; Rh(s) 2.22 2.71 -0.59"}}, "run_times": ["a search for a fragment's poses with the learned potential PET-MAD (75 atoms): 101 s on 16 vCPUs (Intel Xeon).", "a search for a step's saddles with the learned potential PET-MAD (78 atoms): 829 s on 16 vCPUs (AMD EPYC 9755).", "rev-vdW-DF2 search for a saddle and its ends in our DFT code, with the learned potential PET-MAD choosing the steps (78 atoms): 1,221 s on 16 vCPUs (AMD EPYC 9755).", "rev-vdW-DF2 relaxation of a slab in our DFT code (72 atoms): 34 s on 16 vCPUs (AMD EPYC).", "rev-vdW-DF2 single point on a slab in our DFT code, with a search for lower electronic states, 3 runs (72 to 78 atoms): 25 to 768 s each on 16 vCPUs (AMD EPYC, AMD EPYC 9755).", "r²SCAN+rVV10 single point on a slab in our DFT code, with a search for lower electronic states, 2 runs (72 to 78 atoms): 122 to 356 s each on 16 vCPUs (AMD EPYC, AMD EPYC 9755).", "optB88-vdW single point on a slab in our DFT code, with a search for lower electronic states, 2 runs (72 to 78 atoms): 38 to 103 s each on 16 vCPUs (AMD EPYC, AMD EPYC 9755).", "RPBE single point on a slab in our DFT code, with a search for lower electronic states, 2 runs (72 to 78 atoms): 29 to 81 s each on 16 vCPUs (AMD EPYC, AMD EPYC 9755).", "searches for saddles and their ends with a learned potential, and not DFT (78 atoms): 21 s on one shared H100.", "rev-vdW-DF2 force constants of an adsorbate by finite differences in our DFT code (78 atoms): 1,343 s on 16 vCPUs (AMD EPYC 9755)."]}